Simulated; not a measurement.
{"formula": "Na2Mo2O5(SeO3)2", "space_group": "C2/c", "property": "relaxed structure and formation energy", "method": {"name": "r²SCAN", "program": "dft", "known_error": "On oxides and halides in our tests, it missed measured formation enthalpies by 0.07 eV per atom and volumes by 1% on average. Its competing phases and elements may have used any of our builds. Put on one zero, their energies agreed within 0.13 meV per atom in nine of ten, but about one magnetic run in fifty ended in another state."}, "notes": ["A learned potential took the relaxation's first steps, and DFT finished it. No distortion of lower symmetry was looked for, except any that an order of spins or orbitals brings, so the crystal may be unstable against one.", "The hull is built from a list of measured and predicted phases of these elements, in the same method. Most of those were relaxed by a learned potential and then loosely by DFT, which in a few left the potential's cell as it was.", "In our tests the cohesive energies of 22 transition metals missed by 0.4 eV per atom on average, and a compound carries its elements' errors in proportion.", "A label such as Na1 counts that element's sites, in the structure's order.", "The formation energy is relative to bcc Na, bcc Mo, trigonal Se and O₂ molecules.", "Our list of phases has no other structure of this formula, so none was compared.", "The gap in r²SCAN is typically 20 to 30% too narrow, by our tests."], "values": {"formation_energy_eV_per_atom": -1.703, "energy_above_hull_meV_per_atom": 0, "cohesive_energy_eV_per_atom": 4.63, "band_gap_eV": 2.92, "gap_is_direct": false, "least_direct_gap_eV": 2.95, "density_g_per_cm3": 4.14, "volume_Å3_per_atom": 13.48, "magnetic_order": "none", "dimensions_of_bonding": 3, "is_polar": false, "nearest_neighbours_Å": {"Se–O": 1.69, "Mo–O": 1.71, "Na–O": 2.38}, "neighbours": {"Na1": "8 O (4 at 2.41 to 2.51 and 4 at 2.84 to 2.97 Å) [2 more O at 3.32 Å]", "Na2": "7 O at 2.38 to 2.45 Å", "Mo": "6 O at 1.71 to 2.31 Å [MoO₆ octahedron, uneven bonds, angles 73 to 104°]", "Se": "3 O (1 at 1.69, 1 at 1.70 and 1 at 1.75 Å) [SeO₃ trigonal pyramid]", "O1": "2 Mo at 1.91 Å (141° apart) and 1 Na at 2.45 Å", "O2": "1 Mo at 1.71 Å and 1 Na at 2.38 Å", "O3": "1 Mo at 1.73 Å and 2 Na at 2.44 and 2.97 Å", "O4": "1 Se at 1.70 Å, 1 Mo at 2.15 Å (Se–O–Mo 135°) and 2 Na at 2.43 and 2.84 Å", "O5": "1 Se at 1.69 Å, 1 Mo at 2.31 Å and 1 Na at 2.51 Å", "O6": "1 Se at 1.75 Å, 1 Mo at 2.02 Å (Se–O–Mo 134°) and 1 Na at 2.41 Å"}, "shortest_distances_of_other_pairs_Å": {"Na–Mo": 3.58, "Mo–Mo": 3.6, "Na–Na": 3.81}, "lowest_mixture_of_other_formulas": [{"formula": "Na2MoO3(SeO3)", "space_group": "P2_13", "share_of_atoms": 0.588, "formation_energy_eV_per_atom": -1.817, "structure_is_from": "the Materials Project"}, {"formula": "MoO3", "space_group": "P2_1/c", "share_of_atoms": 0.235, "formation_energy_eV_per_atom": -2.069, "structure_is_from": "the Materials Project"}, {"formula": "SeO2", "space_group": "P4_2/mbc", "share_of_atoms": 0.176, "formation_energy_eV_per_atom": -0.705, "structure_is_from": "the Materials Project"}], "energy_above_that_mixture_meV_per_atom": -23}, "structure": {"cell": {"a": 16.55, "b": 6.474, "c": 9.413, "beta": 114.66}, "sites": [["Na", "4c", 0.25, 0.25, 0], ["Na", "4e", 0, 0.7416, 0.25], ["Mo", "8f", 0.1019, 0.2189, 0.2245], ["Se", "8f", 0.1675, 0.2545, 0.6107], ["O", "4e", 0, 0.1202, 0.25], ["O", "8f", 0.0566, 0.2631, 0.0279], ["O", "8f", 0.1072, 0.4602, 0.306], ["O", "8f", 0.1222, 0.1062, 0.7077], ["O", "8f", 0.1776, 0.0969, 0.4763], ["O", "8f", 0.2263, 0.2403, 0.2363]], "relaxed_in": "r²SCAN", "before_relaxation": {"source": "a calculated one from the Materials Project", "space_group": "C2/c", "cell": {"a": 16.868, "b": 6.641, "c": 9.574, "beta": 114.4}, "sites": [["Na", "4c", 0.25, 0.25, 0], ["Na", "4e", 0, 0.7463, 0.25], ["Mo", "8f", 0.1028, 0.2191, 0.2269], ["Se", "8f", 0.1683, 0.2514, 0.6109], ["O", "4e", 0, 0.1231, 0.25], ["O", "8f", 0.058, 0.2658, 0.0311], ["O", "8f", 0.1069, 0.4595, 0.307], ["O", "8f", 0.1217, 0.1038, 0.705], ["O", "8f", 0.1777, 0.097, 0.4745], ["O", "8f", 0.2262, 0.2445, 0.236]]}}, "notes_on_the_results": {"notes": ["Through its 8 O, Na1 shares edges with 2 Na, 2 Mo and 2 Se, and corners with 4 Mo and 2 Se. Through its 7 O, Na2 shares edges with 2 Na and 2 Mo, and corners with 4 Mo and 2 Se. Through its 6 O, Mo shares edges with 2 Na, and corners with 4 Na, 1 Mo (Mo–O–Mo 141°) and 3 Se. Through its 3 O, Se shares an edge with 1 Na, and corners with 2 Na and 3 Mo.", "The MoO₃ in the mixture lies 28 meV per atom below a measured form, which is in space group Pnma (COD 9014987).", "The relaxed crystal is itself among the listed phases, one from the Materials Project, and the Materials Project or the COD lists a sample in its space group.", "No moments survive from a start with parallel spins.", "The band gap is indirect, from Γ to a point near k = (0, 0.42, 0). The least direct gap lies at a point near k = (0.19, 0, −0.03). Here k is in the reciprocal axes of the conventional cell."]}, "run_times": {"relaxation_and_ground_state": ["The learned potential PET-MAD, first guess at the structure, which DFT may not use (34 atoms): 23 s on 4 vCPUs (AMD EPYC).", "r²SCAN single point, 2 runs (34 atoms): 9 s (24 k-points, spin-polarised) and 19 s (100 k-points) on 16 vCPUs (AMD EPYC).", "r²SCAN relaxation (34 atoms, 24 k-points, 7 steps): 18 s on 16 vCPUs (AMD EPYC).", "r²SCAN single point with band energies, 3 runs (34 atoms, 24 k-points): from 10 s (bands at 10 k-points) to 27 s (bands at 75 k-points) on 16 vCPUs (AMD EPYC), summing to 55 s.", "Together these used 28 vCPU-minutes."]}}